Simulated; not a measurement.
{"formula": "TaVMo", "space_group": "P4/nmm", "property": "plasma frequency and Fermi velocity", "method": {"name": "r²SCAN", "program": "The DFT code and BoltzTraP2 26.3.1", "known_error": "In our tests on 28 metals, its plasma frequencies missed the measured ones by 13% in the median and were mostly too high, most of all in the magnets Fe and FeSn, at 1.7 and 2.6 times the measured."}, "notes": ["BoltzTraP2 interpolated the bands from 528 irreducible k-points. The sums over the Fermi surface are at 300 K, without spin–orbit coupling. The plasma frequency is Drude's, unscreened. All electrons are taken to have one mean free path λ, which isn't calculated. Correlations that make electrons heavier are left out."], "structure": {"origin_choice": 2, "cell": {"a": 3.145, "c": 9.475}, "sites": [["Ta", "2c", 0.25, 0.25, 0.0957], ["V", "2c", 0.25, 0.25, 0.4182], ["Mo", "2c", 0.25, 0.25, 0.7333]], "relaxed_in": "r²SCAN", "starting_structure": "a calculated one from the Alexandria database"}, "values": {"plasma_frequency_eV": 6.17, "rms_fermi_velocity_1e5_m_per_s": 4.72, "resistivity_times_mean_free_path_1e-16_ohm_m2": 6.77, "lowest_plasma_frequency_eV": 4.42, "highest_plasma_frequency_eV": 6.87, "resistivity_times_mean_free_path_along_best_axis_1e-16_ohm_m2": 5.4, "resistivity_times_mean_free_path_along_worst_axis_1e-16_ohm_m2": 13.8}, "ground_state": {"method": "r²SCAN", "program": "dft", "energy_above_hull_meV_per_atom": 99, "magnetic_order": "none"}, "notes_on_the_results": {"notes": ["The plasma frequency is 6.87 eV in the ab plane and 4.42 along c, with a root mean square of 6.17. On their own k-mesh, these sums have 1.02 states per eV and atom at the Fermi level.", "The resistivity times λ is 5.40 × 10⁻¹⁶ Ω m² in the ab plane and 13.8 along c, with a harmonic mean of 6.77."]}, "run_times": {"this_property": ["r²SCAN single point with band energies, 4 runs (6 atoms, 486 k-points): from 11 s (bands at 90 k-points) to 20 s (bands at 320 k-points) on 4 vCPUs, summing to 64 s.", "r²SCAN single point with band energies (6 atoms, 486 k-points, bands at 528 k-points): 7 s on 16 vCPUs (AMD EPYC).", "BoltzTraP2, band interpolation and Boltzmann transport, 3 runs (6 atoms, 9 bands): from 7 s (90 irreducible k-points) to 9 s (528 irreducible k-points) on 4 vCPUs (Intel Xeon), summing to 23 s.", "Together these used 7.7 vCPU-minutes."]}}